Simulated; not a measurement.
{"formula": "MgCrO4·5H2O", "space_group": "P-1", "property": "effective masses", "method": {"name": "r²SCAN+rVV10 without spin–orbit coupling or phonons, as the bare bands' conductivity masses, averaged over each edge's carriers at 300 K", "program": "The DFT code and BoltzTraP2 26.3.1"}, "notes": ["A carrier's mass is the harmonic mean over directions.", "The distance to the next band is the least at one k-point, among the states within 0.1 eV of the edge.", "A density-of-states mass gives the effective density of states at 300 K, and can lie under the conductivity mass where a band isn't parabolic.", "Values are capped at 50 mₑ. A heavier mass is only rough, and the interpolation's noise can make it far too light.", "Coordinates of k are in the reciprocal axes of the conventional cell.", "The remaining notes are on the crystal's structure and ground state.", "In a chromate or an alkali metal's vanadate, the gap in r²SCAN+rVV10 can be too wide, as four were by 15 to 23% in our tests."], "caution": "Some of these results are doubtful; see the notes after them.", "values": {"electron_mass_mₑ": 24, "electron_masses_by_direction_mₑ": {"at 3° from a": 9.8, "at 13° from the normal to the ac plane": "over 50", "normal to the ab plane": "over 50"}, "electron_density_of_states_mass_mₑ": 14, "effective_density_of_conduction_states_at_300_K_per_cm3": 1.3e+21, "conduction_bottom_at": "zone-boundary point k = (0.5, 0, 0)", "distance_to_the_next_conduction_band_eV": 0.01, "hole_mass_mₑ": 25, "hole_masses_by_direction_mₑ": {"at 10° from a": 16, "at 25° from [011]": 26, "at 15° from [01−1]": 47}, "hole_density_of_states_mass_mₑ": 12, "effective_density_of_valence_states_at_300_K_per_cm3": 1.1e+21, "valence_top_at": "zone-boundary point k = (0.5, 0.5, 0.5)", "distance_to_the_next_valence_band_eV": 0.01}, "structure": {"cell": {"a": 6.11, "b": 6.273, "c": 10.49, "alpha": 76.34, "beta": 82.02, "gamma": 71}, "sites": [["Mg", "1a", 0, 0, 0], ["Mg", "1g", 0, 0.5, 0.5], ["Cr", "2i", 0.3567, 0.0278, 0.7102], ["O", "2i", 0.0316, 0.2309, 0.4176], ["O", "2i", 0.1507, 0.1919, 0.0713], ["O", "2i", 0.1753, 0.7021, 0.1235], ["O", "2i", 0.1756, 0.2865, 0.6643], ["O", "2i", 0.2775, 0.9189, 0.8611], ["O", "2i", 0.3034, 0.5393, 0.4042], ["O", "2i", 0.3461, 0.4524, 0.8669], ["O", "2i", 0.3572, 0.8589, 0.614], ["O", "2i", 0.3804, 0.9514, 0.2934], ["H", "2i", 0.1038, 0.8147, 0.5907], ["H", "2i", 0.1072, 0.6607, 0.2113], ["H", "2i", 0.1669, 0.1252, 0.3793], ["H", "2i", 0.2251, 0.2948, 0.0091], ["H", "2i", 0.2503, 0.1125, 0.1441], ["H", "2i", 0.2698, 0.4432, 0.7939], ["H", "2i", 0.3434, 0.6552, 0.1312], ["H", "2i", 0.2945, 0.6155, 0.8715], ["H", "2i", 0.3441, 0.682, 0.3698], ["H", "2i", 0.4413, 0.4075, 0.3962]], "relaxed_in": "r²SCAN+rVV10", "starting_structure": "a measured one from the Crystallography Open Database"}, "ground_state": {"method": "r²SCAN+rVV10", "program": "dft", "energy_above_hull_meV_per_atom": 0, "magnetic_order": "none"}, "notes_on_the_results": {"notes": ["Electrons, whose edge lies at the zone-boundary point k = (0.5, 0, 0): 9.82 mₑ at 3° from a, 57 at 13° from the normal to the ac plane and 220 normal to the ab plane, with a harmonic mean of 24.2. Their density-of-states mass, with all bands and valleys, is 13.7 mₑ. At the edge's own wavevector, the next band lies 0.06 eV higher. Among the states within 0.1 eV of the edge, that vertical distance falls to about 0.01 eV."], "on_the_method": {"known_error": "We have no test on bands as narrow as its electrons' and holes', whose masses depend strongly on the functional, and whose real carriers often hop as small polarons."}}, "run_times": {"this_property": ["r²SCAN+rVV10 single point with band energies, 4 runs (42 atoms, 32 k-points): from 12 s (bands at 47 k-points) to 31 s (bands at 320 k-points) on 16 vCPUs (AMD EPYC), summing to 90 s.", "BoltzTraP2, band interpolation and Boltzmann transport (42 atoms, 11 bands, 89 irreducible k-points): 5 s on 4 vCPUs (AMD EPYC).", "Together these used 24 vCPU-minutes."]}}